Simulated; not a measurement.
{"formula": "FePd3Pt4", "space_group": "C2/m", "property": "plasma frequency and Fermi velocity", "method": {"name": "r²SCAN", "program": "The DFT code and BoltzTraP2 26.3.1", "known_error": "In our tests on 28 metals, its plasma frequencies missed the measured ones by 13% in the median and were mostly too high, most of all in the magnets Fe and FeSn, at 1.7 and 2.6 times the measured."}, "notes": ["BoltzTraP2 interpolated the bands from 10971 irreducible k-points. The sums over the Fermi surface are at 300 K, without spin–orbit coupling. The plasma frequency is Drude's, unscreened. All electrons are taken to have one mean free path λ, which isn't calculated. Correlations that make electrons heavier are left out.", "These are the figures of the magnetic order that is given, and can change much with that order.", "The remaining notes are on the crystal's structure and ground state.", "r²SCAN puts the magnetic metals Cr, Fe and Co too low in energy beside many of their compounds, so one that has been made can seem unstable, most of all where that element is among its competing phases.", "r²SCAN can give a metal moments that are too large, or that the real one lacks, and can choose the wrong order."], "caution": "The crystal's structure or ground state is in some doubt; see the notes after the results.", "structure": {"cell": {"a": 18.11, "b": 2.761, "c": 4.776, "beta": 95.12}, "sites": [["Fe", "2a", 0, 0, 0], ["Pd", "2d", 0, 0.5, 0.5], ["Pd", "4i", 0.2508, 0, 0.7512], ["Pt", "4i", 0.1226, 0, 0.3725], ["Pt", "4i", 0.3799, 0, 0.1231]], "relaxed_in": "r²SCAN", "starting_structure": "a calculated one from the Alexandria database"}, "values": {"plasma_frequency_eV": 5.88, "rms_fermi_velocity_1e5_m_per_s": 4.89, "resistivity_times_mean_free_path_1e-16_ohm_m2": 8.25, "lowest_plasma_frequency_eV": 3.93, "highest_plasma_frequency_eV": 7.06, "resistivity_times_mean_free_path_along_best_axis_1e-16_ohm_m2": 5.78, "resistivity_times_mean_free_path_along_worst_axis_1e-16_ohm_m2": 16.0, "spin_polarisation_of_current_percent": 11}, "ground_state": {"method": "r²SCAN", "program": "dft", "energy_above_hull_meV_per_atom": 27, "magnetic_order": "ferromagnetic"}, "notes_on_the_results": {"notes": ["The plasma frequency is 7.06 eV along b, 6.20 along c and 3.93 normal to the bc plane, with a root mean square of 5.88.", "The resistivity times λ is 5.78 × 10⁻¹⁶ Ω m² along b, 7.78 at 2° from c and 16.0 at 2° from the normal to the bc plane, with a harmonic mean of 8.25.", "The mean plasma frequency is 4.38 eV for the majority spin and 3.92 eV for the minority spin, which add in squares. In these sums the two spins have 0.23 and 0.60 states per eV and atom, with root-mean-square velocities of 6.95 and 3.83 × 10⁵ m/s. With one relaxation time, the current's spin polarisation is 11%, in favour of the majority spin.", "The remaining notes are on the crystal's structure and ground state.", "Another structure of this formula, one from Alexandria in space group I4/mmm, lies 24 meV per atom below the crystal."]}, "run_times": {"this_property": ["r²SCAN single point with band energies, 42 runs (8 atoms, 768 k-points, spin-polarised): from 29 s (bands at 414 k-points) to 2.1 min (bands at 458 k-points) on 16 vCPUs (Intel Xeon), summing to 35 min.", "BoltzTraP2, band interpolation and Boltzmann transport, 3 runs (8 atoms): from 21 s (27 bands, 180 irreducible k-points) to 26 s (28 bands, 1,241 irreducible k-points) on 4 vCPUs (AMD EPYC), summing to 71 s.", "BoltzTraP2, band interpolation and Boltzmann transport, 2 runs (8 atoms, 28 bands): 70 s (3,851 irreducible k-points) and 6.3 min (10,971 irreducible k-points) on 32 vCPUs (Intel Xeon).", "Together these used 13 vCPU-hours."]}}